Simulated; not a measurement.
{"formula": "Ba7Au2In2", "space_group": "Cmmm", "property": "electric field gradients and quadrupole couplings", "method": {"name": "r²SCAN", "program": "dft", "known_error": "These runs use the DFT code's usual PAW data, as the ground state did."}, "notes": ["The gradients are for atoms at rest. Vzz is the tensor's principal value of largest size. A coupling is the size of eQVzz/h, for the isotope's tabulated quadrupole moment Q (Stone, IAEA, INDC(NDS)-0833, 2021). A site's number counts its element's sites in the structure's order.", "Spin–orbit coupling is left out, which can move the gradients at and beside Au and In. In our tests it moved some heavy elements' by next to nothing, and Bi's in Bi₂Se₃ by over half.", "The gradients are those of the magnetic state, whose order, uneven filling of the orbitals or slight distortion can give a site a gradient or an asymmetry that the structure's symmetry forbids. Where it makes a site's atoms differ, the largest is given. An NQR line leaves out the hyperfine field of that order, which would split it."], "caution": "Some of these results are doubtful; see the notes after them.", "structure": {"cell": {"a": 9.24, "b": 12.833, "c": 8.166}, "sites": [["Ba", "2a", 0, 0, 0], ["Ba", "4l", 0, 0.5, 0.2573], ["Ba", "8m", 0.25, 0.25, 0.2646], ["Au", "4i", 0, 0.2938, 0], ["In", "4h", 0.1551, 0, 0.5]], "relaxed_in": "r²SCAN", "starting_structure": "a calculated one from the Alexandria database"}, "values": {"sites": {"Ba1": {"Vzz_1e21_V_per_m2": -3.14, "asymmetry": 0.25, "isotope": "137Ba", "quadrupole_coupling_size_MHz": 17.9, "highest_NQR_line_MHz": 9.07}, "Ba2": {"Vzz_1e21_V_per_m2": 6.61, "asymmetry": 0.4, "isotope": "137Ba", "quadrupole_coupling_size_MHz": 37.7, "highest_NQR_line_MHz": 19.4}, "Ba3": {"Vzz_1e21_V_per_m2": -3.66, "asymmetry": 0.43, "isotope": "137Ba", "quadrupole_coupling_size_MHz": 20.9, "highest_NQR_line_MHz": 10.8}, "Au": {"Vzz_1e21_V_per_m2": -12.8, "asymmetry": 0.46, "Vzz_axis": "along b", "isotope": "197Au", "quadrupole_coupling_size_MHz": 169, "highest_NQR_line_MHz": 87.4}, "In": {"Vzz_1e21_V_per_m2": -7.96, "asymmetry": 0.59, "isotope": "115In", "quadrupole_coupling_size_MHz": 149, "highest_NQR_line_MHz": 24.1}}}, "ground_state": {"method": "r²SCAN", "program": "dft", "energy_above_hull_meV_per_atom": 86, "magnetic_order": "ferromagnetic", "kind_of_order_is_decided_in_this_method": false}, "notes_on_the_results": {"notes": ["The gradient at Au is less sure than the known error says. Those of linear gold(I) were 11 to 38% too small, and those of square-planar gold(III) up to 1.9 mm/s off, most of all where the measured one is near zero.", "At Ba1, Ba2, Ba3 and In, a coarser mesh of k-points may change the gradient by up to a quarter, or by 0.04 × 10²¹ V/m² where it is small.", "The remaining notes are on the crystal's structure and ground state.", "The magnetic order is undecided, since no order with opposed spins was tried. DFT often gives a metal weak moments that the real one lacks, so this one's may not be real."]}, "run_times": {"this_property": ["r²SCAN single point with electric field gradients (11 atoms, 392 k-points, spin-polarised): 3.8 min on 16 vCPUs (Intel Xeon).", "r²SCAN single point with electric field gradients on a coarser k-mesh as a check (11 atoms, 192 k-points, spin-polarised): 5.7 min on 4 vCPUs (Intel Xeon).", "Together these used 84 vCPU-minutes."]}}